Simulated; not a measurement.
{"formula": "C10H8Br2N2Pb", "space_group": "C2/c", "property": "Bader charges", "method": {"name": "r²SCAN+rVV10, with Bader's analysis of the density", "program": "our DFT code", "known_error": "In our tests on over 100 crystals, our DFT code's and VASP's mean charges of an element differed by 0.01 e in the median, and by about 0.3 e at most, in perchlorates, where our DFT code's match a calculation with all the electrons."}, "notes": ["Sites are numbered by element in the order of the structure's list, and are given only where an element's atoms differ by 0.05 e or more.", "A Bader charge is not an oxidation state: in a salt it's usually smaller, and in an alloy it also counts how the atoms share the space.", "Our own script averages the atoms' charges, and gives any maximum of the density on a bond between two like atoms of a non-metal or metalloid to those atoms.", "The values leave out spin–orbit coupling.", "The remaining notes are on the crystal's structure and ground state.", "Without spin–orbit coupling, the gap in r²SCAN+rVV10 of a halide of Tl or Pb is typically about 10% too narrow."], "values": {"mean_charges_e": {"N": -1.34, "H": 0.1, "Pb": 1.23, "C": 0.2, "Br": -0.67}, "charges_of_unlike_sites_e": {"C1": 0.54, "C2": -0.02, "C3": 0.52, "C4": -0.02, "C5": -0.02}, "mean_basin_volumes_Å3": {"N": 14.0, "H": 6.6, "Pb": 26.0, "C": 10.5, "Br": 42.5}}, "structure": {"cell": {"a": 15.576, "b": 9.808, "c": 8.154, "beta": 102.27}, "sites": [["N", "8f", 0.0681, 0.2231, 0.3841], ["H", "8f", 0.0563, 0.1177, 0.8389], ["H", "8f", 0.157, 0.3313, 0.5589], ["H", "8f", 0.184, 0.1051, 0.072], ["H", "8f", 0.2369, 0.1242, 0.6902], ["Pb", "4e", 0, 0.4383, 0.25], ["C", "8f", 0.0385, 0.1012, 0.3209], ["C", "8f", 0.0795, 0.0189, 0.8883], ["C", "8f", 0.137, 0.2296, 0.5133], ["C", "8f", 0.1517, 0.0119, 0.0207], ["C", "8f", 0.1812, 0.1146, 0.5854], ["Br", "8f", 0.1268, 0.3884, 0.0238]], "relaxed_in": "r²SCAN+rVV10", "starting_structure": "a measured one from the Crystallography Open Database"}, "ground_state": {"method": "r²SCAN+rVV10", "program": "our DFT code", "energy_above_hull_meV_per_atom": 187, "magnetic_order": "none"}, "notes_on_the_results": {"notes": ["The basins leave out 3% of the cell, where the density is under 0.001 electrons per bohr³."]}, "run_times": {"this_property": ["Our DFT code, r²SCAN+rVV10 single point with Bader charges (46 atoms, 64 k-points): 22 s on 16 vCPUs (AMD EPYC)."]}}